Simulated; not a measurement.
{"formula": "Sc6As2SeS3", "space_group": "C2/m", "property": "electric field gradients and quadrupole couplings", "method": {"name": "r²SCAN", "program": "dft", "known_error": "In our tests on 74 crystals, 83 quadrupole couplings of various elements lay typically 10% from the measured ones, and within 25% four times in five, though small ones can be far off."}, "notes": ["The gradients are for atoms at rest. Vzz is the tensor's principal value of largest size. A coupling is the size of eQVzz/h, for the isotope's tabulated quadrupole moment Q (Stone, IAEA, INDC(NDS)-0833, 2021). A site's number counts its element's sites in the structure's order."], "caution": "Some of these results are doubtful; see the notes after them.", "structure": {"cell": {"a": 16.469, "b": 3.775, "c": 7.563, "beta": 103.26}, "sites": [["Sc", "4i", 0.166, 0, 0.5846], ["Sc", "4i", 0.172, 0, 0.085], ["Sc", "4i", 0.4996, 0, 0.2672], ["As", "4i", 0.3338, 0, 0.6681], ["Se", "2a", 0, 0, 0], ["S", "2c", 0, 0, 0.5], ["S", "4i", 0.335, 0, 0.1661]], "relaxed_in": "r²SCAN", "starting_structure": "a calculated one from the Alexandria database"}, "values": {"sites": {"Sc1": {"Vzz_1e21_V_per_m2": 0.2, "asymmetry": 0.69, "isotope": "45Sc", "quadrupole_coupling_size_MHz": 1.04, "highest_NQR_line_MHz": 0.211}, "Sc2": {"Vzz_1e21_V_per_m2": 1.16, "asymmetry": 0.17, "isotope": "45Sc", "quadrupole_coupling_size_MHz": 6.18, "highest_NQR_line_MHz": 1.32}, "Sc3": {"Vzz_1e21_V_per_m2": -0.82, "asymmetry": 0.2, "isotope": "45Sc", "quadrupole_coupling_size_MHz": 4.37, "highest_NQR_line_MHz": 0.932}, "As": {"Vzz_1e21_V_per_m2": 0.52, "asymmetry": 0.49, "Vzz_axis": "at 39° to its shortest bond (to Sc)", "isotope": "75As", "quadrupole_coupling_size_MHz": 3.91, "highest_NQR_line_MHz": 2.03}, "Se": {"Vzz_1e21_V_per_m2": 1.81, "asymmetry": 0.04}, "S1": {"Vzz_1e21_V_per_m2": 0.98, "asymmetry": 1.0, "isotope": "33S", "quadrupole_coupling_size_MHz": 1.64, "highest_NQR_line_MHz": 0.944}, "S2": {"Vzz_1e21_V_per_m2": -1.05, "asymmetry": 0.17, "isotope": "33S", "quadrupole_coupling_size_MHz": 1.77, "highest_NQR_line_MHz": 0.889}}}, "ground_state": {"method": "r²SCAN", "program": "dft", "energy_above_hull_meV_per_atom": 18, "magnetic_order": "none"}, "notes_on_the_results": {"notes": ["By Löwdin's projections, As's p orbital along the axis of Vzz holds 1.40 electrons, and the two across it 1.39 each on average. These counts move charge from anions to cations, so they compare only between sites with like neighbours, and to about 0.03 electron. In our tests an imbalance of under 0.2 electron followed the gradient poorly.", "At Sc1, Sc2, Sc3, Se, S1 and S2, a coarser mesh of k-points may change the gradient by up to a quarter, or by 0.04 × 10²¹ V/m² where it is small.", "Where the asymmetry is near 1, Vzz's sign and axis say little."]}, "run_times": {"this_property": ["r²SCAN single point with electric field gradients, 2 runs (12 atoms): 14 s (450 k-points) and 27 s (972 k-points) on 16 vCPUs (AMD EPYC).", "r²SCAN single point (12 atoms, 450 k-points): 23 s on 16 vCPUs (AMD EPYC).", "Together these used 17 vCPU-minutes."]}}